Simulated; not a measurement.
{"formula": "Ba3(VO)2(PO4)4", "space_group": "P-1", "property": "point defect", "of": {"defect": "interstitial V"}, "method": {"name": "HSE06 supercell at one k-point, with the atoms held where r²SCAN left them after a search in PBEsol, and corrected for its size", "program": "VASP 6.6.1, with our DFT code for the band gap and the permittivities, and pydefect 0.10.1 for the correction"}, "notes": ["Charges from +5 to +1 were calculated, in a supercell of 81 atoms whose images lie 10.8 Å apart. There, at one mean-value k-point, away from Γ, VASP relaxed 28 defect structures with PBEsol, and then, with r²SCAN, the best at each charge that the defect held. A relaxation stops, often at its first step in the second functional, once it is predicted to gain under 4 meV more in the first or 8 meV in the second, and that gain is counted. One that runs out of steps may have up to 50 meV left. The size correction (after Kumagai and Oba) uses a static permittivity of 8.5 to 15.4 by axis.", "VASP then ran HSE06 on five of the defect's structures and on the perfect cell, with the atoms held. Those are the states that were stable in r²SCAN or might become so, with any other spin that lay lowest in PBEsol but that neither of the two could hold, and the hybrid hasn't tested any other charge. The valence-band top is the perfect cell's highest level, moved by r²SCAN's step from its k-point to the true top, and the gap of 3.2 eV is HSE06's by our DFT code.", "Only its likeliest places were calculated, so a lower one may have been missed. Only the nearest neighbours are listed, so longer bonds may be left out.", "The remaining notes are on the crystal's structure and ground state.", "The gap in r²SCAN is typically 20 to 30% too narrow, by our tests."], "caution": "Some of these results are doubtful; see the notes after them.", "structure": {"cell": {"a": 4.747, "b": 8.826, "c": 9.494, "alpha": 89.07, "beta": 77.82, "gamma": 79.05}, "sites": [["Ba", "1a", 0, 0, 0], ["Ba", "2i", 0.421, 0.7863, 0.412], ["V", "2i", 0.2522, 0.5998, 0.7682], ["P", "2i", 0.1906, 0.6288, 0.1348], ["P", "2i", 0.2879, 0.1492, 0.2873], ["O", "2i", -0.0031, 0.7548, 0.2378], ["O", "2i", 0.0055, 0.2041, 0.2263], ["O", "2i", 0.0543, 0.4826, 0.1317], ["O", "2i", 0.2042, 0.1006, 0.4431], ["O", "2i", 0.2399, 0.5433, 0.6098], ["O", "2i", 0.2689, 0.6865, 0.9831], ["O", "2i", 0.4417, 0.2886, 0.2932], ["O", "2i", 0.4748, 0.575, 0.1959], ["O", "2i", 0.4717, 0.0162, 0.1895]], "relaxed_in": "r²SCAN", "starting_structure": "a guess, made by putting other elements into another crystal's structure, and relaxing or resizing it with learned potentials"}, "values": {"host_band_gap_eV": 3.22, "stable_charges": [5, 4, 3, 2, 1, 0], "further_charges_may_be_stable": true, "transition_levels": [{"charges": "+5/+4", "above_valence_band_eV": 0.33, "below_conduction_band_eV": 2.88}, {"charges": "+4/+3", "above_valence_band_eV": 0.99, "below_conduction_band_eV": 2.23}, {"charges": "+3/+2", "above_valence_band_eV": 1.03, "below_conduction_band_eV": 2.19}, {"charges": "+2/+1", "above_valence_band_eV": 2.2, "below_conduction_band_eV": 1.02}, {"charges": "+1/0", "above_valence_band_eV": null, "below_conduction_band_eV": null}]}, "ground_state": {"method": "r²SCAN", "program": "our DFT code", "energy_above_hull_meV_per_atom": 0, "magnetic_order": "none"}, "notes_on_the_results": {"notes": ["As the Fermi level rises through the gap, the defect's charge goes from +5 to +4, then +3, then +2, then +1, then 0. (+5/+4) lies 0.33 eV above the valence-band top and 2.88 eV below the conduction-band bottom. (+4/+3) lies 0.99 eV above the valence-band top and 2.23 eV below the conduction-band bottom. (+3/+2) lies 1.03 eV above the valence-band top and 2.19 eV below the conduction-band bottom. (+2/+1) lies 2.20 eV above the valence-band top and 1.02 eV below the conduction-band bottom. (+1/0) isn't settled: at a charge of 0, a further electron may well be held like the one before it, but this method can't show by how much. It isn't known whether the defect can turn negative.", "Counting from the valence-band top, the study from r²SCAN's energies, in the same gap, has (+5/+4) at 0.88 eV; (+4/+3) at 1.31 eV; (+3/+2) at 1.78 eV; (+2/+1) at 2.29 eV; (+1/0) not settled.", "At a charge of +3, with two unpaired electrons and 83% of the atoms' spin on three V, it has 5 O at 1.65 to 2.01 Å, and 3 O atoms have moved 0.7 to 0.8 Å off their sites. At a charge of +2, with three unpaired electrons and 92% of the atoms' spin on three V, it has 5 O at 1.68 to 2.04 Å, and 3 O atoms have moved 0.6 to 0.8 Å off their sites. At a charge of +4, with one unpaired electron and 87% of the atoms' spin on one V, it has 4 O at 1.64 to 1.98 Å, and 4 O atoms have moved 0.6 to 0.8 Å towards it. At a charge of +1, with four unpaired electrons and 90% of the atoms' spin on four V, it has 5 O at 1.69 to 2.03 Å, and 3 O atoms have moved 0.7 to 0.8 Å off their sites. At a charge of +5, it has 3 O at 1.62 to 1.89 Å, and 3 O atoms have moved 0.7 to 0.8 Å towards it.", "At a charge of +1, HSE06 leaves a force of 2.0 eV/Å, net of any in the perfect cell, on an atom, so that state might gain up to some tenths of an eV by relaxing.", "At a charge of +2 at least one starting structure didn't settle, or rearranged the whole cell, and is left out. Where V has a partly filled d or f shell, its levels are less sure, since its structures and spins come from semilocal functionals, and a hybrid too can misplace such a shell. At a charge of +5 the correction for the cell's size is 3.2 eV. It takes the charge as a point, and hasn't been tested here at so high a charge, so what rests on that state is less sure than usual.", "The charge +3 is stable by only 0.02 eV, which is within this method's error, so it may not be stable at all. In the study in r²SCAN, the last hole at a charge of +5 is bound hardly more deeply, if at all, than one that traps itself in the perfect crystal, which gains 0.83 eV with its self-interaction avoided. So it may belong or pass to the host, and that charge may not be stable. In such a compound of V, HSE06's gap may be too wide as well as too narrow, and the levels' depths err with it."], "on_the_method": {"known_error": "This sort of defect wasn't checked systematically, but donors' levels deeper than 0.1 eV were 0.3 eV from measured ones on average, and anion vacancies' 0.5 eV."}}, "run_times": {"this_property": ["Our DFT code, r²SCAN single point (27 atoms, 36 k-points): 8 s on 16 vCPUs (Intel Xeon).", "Our DFT code, HSE06 single point with band energies (27 atoms, 36 k-points, bands at 3 k-points): 7.8 min on 32 vCPUs (Intel Xeon).", "Our DFT code, r²SCAN single point with band energies (27 atoms, 63 k-points, bands at 4 k-points): 11 s on 16 vCPUs (Intel Xeon).", "Our DFT code, r²SCAN DFPT Γ-point phonons, permittivity and Born charges with their ground state (27 atoms, 48 k-points, further k-points of its own for the field's response): 2.3 min on 16 vCPUs (Intel Xeon).", "pydefect, finite-size charge corrections, 38 runs: 2 to 4 s each on 4 vCPUs, summing to 91 s.", "Its runs, timed or not, include those on the perfect crystal, and the semilocal search for the defect's structures."]}}